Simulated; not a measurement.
{"formula": "Ni2Pd6Au", "space_group": "C2/m", "property": "plasma frequency and Fermi velocity", "method": {"name": "r²SCAN", "program": "The DFT code and BoltzTraP2 26.3.1", "known_error": "In our tests on 28 metals, its plasma frequencies missed the measured ones by 13% in the median and were mostly too high, most of all in the magnets Fe and FeSn, at 1.7 and 2.6 times the measured."}, "notes": ["BoltzTraP2 interpolated the bands from 3494 irreducible k-points. The sums over the Fermi surface are at 300 K, without spin–orbit coupling. The plasma frequency is Drude's, unscreened. All electrons are taken to have one mean free path λ, which isn't calculated. Correlations that make electrons heavier are left out.", "These are the figures of the magnetic order that is given, and can change much with that order.", "The remaining notes are on the crystal's structure and ground state.", "r²SCAN can give a metal moments that are too large, or that the real one lacks, and can choose the wrong order."], "structure": {"cell": {"a": 8.74, "b": 3.907, "c": 8.145, "beta": 110.64}, "sites": [["Ni", "4i", 0.3421, 0, 0.443], ["Pd", "4i", 0.0198, 0, 0.3481], ["Pd", "4i", 0.3151, 0, 0.7539], ["Pd", "4i", 0.3395, 0, 0.1218], ["Au", "2a", 0, 0, 0]], "relaxed_in": "r²SCAN", "starting_structure": "a calculated one from the Alexandria database"}, "values": {"plasma_frequency_eV": 4.32, "rms_fermi_velocity_1e5_m_per_s": 3.8, "resistivity_times_mean_free_path_1e-16_ohm_m2": 14.4, "lowest_plasma_frequency_eV": 4.07, "highest_plasma_frequency_eV": 4.65, "resistivity_times_mean_free_path_along_best_axis_1e-16_ohm_m2": 13.4, "resistivity_times_mean_free_path_along_worst_axis_1e-16_ohm_m2": 15.7, "spin_polarisation_of_current_percent": 55}, "ground_state": {"method": "r²SCAN", "program": "dft", "energy_above_hull_meV_per_atom": 15, "magnetic_order": "ferromagnetic"}, "notes_on_the_results": {"notes": ["The plasma frequency is 4.65 eV at 17° from [101], 4.22 at 13° from [10−1] and 4.07 along b, with a root mean square of 4.32.", "The resistivity times λ is 13.4 × 10⁻¹⁶ Ω m² at 14° from the normal to the bc plane, 14.3 along b and 15.7 at 14° from c, with a harmonic mean of 14.4.", "The mean plasma frequency is 3.80 eV for the majority spin and 2.05 eV for the minority spin, which add in squares. In these sums the two spins have 0.11 and 0.60 states per eV and atom, with root-mean-square velocities of 8.43 and 1.97 × 10⁵ m/s. With one relaxation time, the current's spin polarisation is 55%, in favour of the majority spin."]}, "run_times": {"this_property": ["r²SCAN single point with band energies, 18 runs (9 atoms, 810 k-points, spin-polarised): from 42 s (bands at 388 k-points) to 65 s (bands at 320 k-points) on 16 vCPUs (AMD EPYC), summing to 15 min.", "BoltzTraP2, band interpolation and Boltzmann transport, 3 runs (9 atoms): from 49 s (17 bands, 448 irreducible k-points) to 64 s (18 bands, 1,214 irreducible k-points) on 4 vCPUs (AMD EPYC), summing to 2.8 min.", "BoltzTraP2, band interpolation and Boltzmann transport (9 atoms, 18 bands, 3,494 irreducible k-points): 54 s on 32 vCPUs (AMD EPYC).", "Together these used 4.7 vCPU-hours."]}}